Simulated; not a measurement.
{"formula": "HoCrO3", "space_group": "Pnma", "property": "phonon spectrum", "method": {"name": "harmonic phonons by finite displacements in r²SCAN+U", "program": "Our DFT code for the forces and phonopy 4.13 for the interpolation, with our own scripts for the force constants and sums", "known_error": "In our tests of r²SCAN on magnetic insulators, mostly with a U, the highest optical frequency at Γ, without any longitudinal shift, was typically 1% from the measured one and at worst 35% (17 crystals), and the entropy, which lacks the spins' part, up to 22% too low (4)."}, "notes": ["The force constants are from frozen waves at 8 distinct wavevectors, on a superlattice that is at least 10 Å across.", "The LO–TO splitting is from Born charges and ε∞ found by perturbation theory in our DFT code with PBEsol+U, on the crystal as relaxed in PBEsol+U, with a U of 2.8 eV on Cr, so the longitudinal modes and the highest frequency are less sure than the rest.", "The sums over the modes are given whether or not the crystal survives to each temperature, and leave out anharmonicity, thermal expansion and the spins' part.", "The sums also lack the part of the 4f electrons that are held in the core.", "An instability between the calculated wavevectors could be missed, as could a weak one to a uniform strain.", "The Debye temperature is that of a Debye spectrum with the same mean frequency, and can lie far from the usual one, which rests on the sound waves.", "The dispersion's lines are in the reciprocal axes of the conventional cell, and run from Γ up to the wave that doubles the primitive cell. A point with * is interpolated, which is least sure for the lowest branches, and can make a real mode imaginary. At ζ = 0 the longitudinal modes have their shift for that direction.", "Wavevectors q are in the reciprocal axes of the conventional cell.", "Our tests of these vibrations against measurement had no crystal with a partly filled 4f shell in the core.", "The remaining notes are on the crystal's structure and ground state.", "Ho is calculated as trivalent, with its 4f electrons held in the core, so their moment and levels are left out. Its PAW file is pslibrary's, regenerated with an added f projector that was set by agreement with VASP.", "In our tests on oxides, the gap in r²SCAN with a U missed measured ones by 0.5 eV on average, and was about as often too wide as too narrow.", "r²SCAN+U can choose the wrong magnetic order, or give one to a crystal that really has none."], "caution": "The crystal's structure or ground state is in some doubt; see the notes after the results.", "structure": {"cell": {"a": 5.524, "b": 7.515, "c": 5.211}, "sites": [["Ho", "4c", 0.0696, 0.25, 0.4807], ["Cr", "4a", 0, 0, 0], ["O", "4c", 0.462, 0.25, 0.6103], ["O", "8d", 0.1972, 0.556, 0.692]], "relaxed_in": "r²SCAN+U (U = 1 eV on Cr)", "starting_structure": "a calculated one from the Materials Project"}, "values": {"has_imaginary_modes": false, "highest_frequency_cm-1": 710, "optical_frequencies_at_gamma_cm-1": [87, 110, 114, 122, 128, 136, 140, 143, 166, 173, 184, 187, 207, 213, 257, 260, 278, 289, 301, 323, 326, 329, 332, 337, 348, 354, 369, 373, 376, 382, 385, 406, 410, 429, 432, 437, 455, 476, 484, 496, 497, 504, 530, 535, 542, 549, 552, 560, 562, 564, 571, 572, 572, 573, 678, 688, 707], "frequencies_at_zone_boundary_cm-1": {"q = (0, 1/2, 0)": [69, 69, 80, 80, 106, 106, 115, 115, 138, 138, 151, 151, 182, 182, 207, 207, 248, 248, 272, 272, 294, 294, 311, 311, 326, 326, 343, 343, 370, 370, 372, 372, 395, 395, 405, 405, 422, 422, 456, 456, 495, 495, 498, 498, 537, 537, 539, 539, 541, 541, 559, 559, 569, 569, 571, 571, 697, 697, 702, 702], "q = (1/2, 0, 1/2)": [84, 84, 99, 99, 99, 99, 107, 107, 127, 127, 167, 167, 198, 198, 223, 223, 256, 256, 259, 259, 263, 263, 290, 290, 304, 304, 334, 334, 358, 358, 394, 394, 399, 399, 422, 422, 442, 442, 447, 447, 475, 475, 481, 481, 530, 530, 545, 545, 550, 550, 567, 567, 570, 570, 591, 591, 674, 674, 695, 695], "q = (1/2, 1/2, 0)": [87, 87, 87, 87, 107, 107, 107, 107, 141, 141, 141, 141, 229, 229, 229, 229, 262, 262, 262, 262, 286, 286, 286, 286, 310, 310, 310, 310, 373, 373, 373, 373, 399, 399, 399, 399, 451, 451, 451, 451, 482, 482, 482, 482, 552, 552, 552, 552, 562, 562, 562, 562, 569, 569, 569, 569, 707, 707, 707, 707], "q = (0, 0, 1/2)": [89, 89, 97, 97, 101, 101, 113, 113, 125, 125, 148, 148, 192, 192, 242, 242, 258, 258, 260, 260, 271, 271, 299, 299, 322, 322, 334, 334, 350, 350, 369, 369, 402, 402, 416, 416, 430, 430, 457, 457, 469, 469, 494, 494, 537, 537, 547, 547, 563, 563, 566, 566, 567, 567, 585, 585, 693, 693, 703, 703], "q = (1/2, 1/2, 1/2)": [90, 90, 90, 90, 103, 103, 103, 103, 143, 143, 143, 143, 235, 235, 235, 235, 251, 251, 251, 251, 269, 269, 269, 269, 318, 318, 318, 318, 374, 374, 374, 374, 415, 415, 415, 415, 442, 442, 442, 442, 477, 477, 477, 477, 537, 537, 537, 537, 567, 567, 567, 567, 576, 576, 576, 576, 692, 692, 692, 692], "q = (1/2, 0, 0)": [92, 92, 94, 94, 115, 115, 116, 116, 130, 130, 137, 137, 183, 183, 244, 244, 246, 246, 266, 266, 292, 292, 295, 295, 313, 313, 326, 326, 353, 353, 374, 374, 396, 396, 423, 423, 425, 425, 470, 470, 474, 474, 488, 488, 547, 547, 553, 553, 563, 563, 563, 563, 566, 566, 572, 572, 700, 700, 700, 700], "q = (0, 1/2, 1/2)": [94, 94, 100, 100, 109, 109, 112, 112, 121, 121, 132, 132, 227, 227, 228, 228, 260, 260, 268, 268, 277, 277, 286, 286, 309, 309, 334, 334, 361, 361, 363, 363, 402, 402, 402, 402, 439, 439, 456, 456, 480, 480, 486, 486, 537, 537, 545, 545, 563, 563, 565, 565, 569, 569, 591, 591, 701, 701, 706, 706]}, "dispersion_cm-1": {"(ζ, 0, 0)": {"ζ = 0": [0, 0, 0, 87, 110, 114, 123, 128, 136, 140, 143, 166, 173, 184, 187, 207, 232, 257, 260, 278, 293, 301, 324, 326, 329, 332, 337, 348, 354, 369, 373, 377, 383, 385, 406, 429, 432, 437, 452, 455, 476, 484, 497, 504, 523, 530, 535, 542, 552, 560, 562, 564, 569, 571, 572, 573, 678, 688, 698, 707], "ζ = 1/4*": [55, 57, 88, 92, 110, 113, 122, 122, 130, 134, 137, 154, 174, 196, 204, 231, 231, 244, 265, 268, 297, 302, 309, 315, 319, 320, 337, 342, 346, 369, 372, 374, 388, 389, 413, 424, 426, 433, 460, 467, 477, 480, 494, 494, 531, 540, 544, 544, 561, 561, 563, 564, 567, 569, 573, 574, 684, 694, 699, 708], "ζ = 1/2": [92, 92, 94, 94, 115, 115, 116, 116, 130, 130, 137, 137, 183, 183, 244, 244, 246, 246, 266, 266, 292, 292, 295, 295, 313, 313, 326, 326, 353, 353, 374, 374, 396, 396, 423, 423, 425, 425, 470, 470, 474, 474, 488, 488, 547, 547, 553, 553, 563, 563, 563, 563, 566, 566, 572, 572, 700, 700, 700, 700]}, "(0, ζ, 0)": {"ζ = 0": [0, 0, 0, 87, 110, 114, 122, 128, 136, 140, 143, 166, 184, 187, 204, 213, 218, 257, 260, 278, 289, 301, 323, 326, 329, 332, 337, 348, 367, 373, 376, 377, 382, 385, 406, 410, 429, 432, 437, 476, 484, 496, 497, 500, 504, 530, 535, 542, 549, 552, 560, 562, 571, 572, 572, 573, 678, 688, 692, 707], "ζ = 1/4*": [37, 43, 69, 88, 106, 108, 115, 123, 135, 142, 145, 161, 183, 185, 204, 211, 227, 260, 274, 275, 281, 295, 308, 323, 330, 335, 337, 351, 368, 369, 373, 377, 383, 391, 405, 413, 420, 429, 443, 469, 491, 495, 496, 503, 515, 532, 536, 545, 545, 549, 561, 566, 566, 568, 571, 573, 687, 693, 695, 707], "ζ = 1/2": [69, 69, 80, 80, 106, 106, 115, 115, 138, 138, 151, 151, 182, 182, 207, 207, 248, 248, 272, 272, 294, 294, 311, 311, 326, 326, 343, 343, 370, 370, 372, 372, 395, 395, 405, 405, 422, 422, 456, 456, 495, 495, 498, 498, 537, 537, 539, 539, 541, 541, 559, 559, 569, 569, 571, 571, 697, 697, 702, 702]}, "(0, 0, ζ)": {"ζ = 0": [0, 0, 0, 87, 110, 114, 122, 128, 136, 140, 143, 166, 173, 187, 207, 213, 223, 257, 260, 278, 289, 301, 323, 326, 329, 333, 348, 352, 354, 369, 373, 381, 382, 385, 406, 410, 432, 436, 437, 455, 484, 496, 497, 504, 530, 532, 541, 542, 549, 552, 560, 562, 564, 571, 572, 572, 678, 688, 688, 707], "ζ = 1/4*": [50, 58, 94, 96, 96, 117, 122, 122, 125, 128, 134, 160, 175, 213, 222, 226, 226, 233, 259, 270, 286, 312, 312, 315, 322, 326, 329, 351, 357, 363, 367, 376, 388, 394, 409, 413, 429, 435, 448, 449, 481, 486, 491, 497, 531, 535, 545, 547, 554, 561, 563, 563, 563, 572, 577, 581, 686, 690, 690, 709], "ζ = 1/2": [89, 89, 97, 97, 101, 101, 113, 113, 125, 125, 148, 148, 192, 192, 242, 242, 258, 258, 260, 260, 271, 271, 299, 299, 322, 322, 334, 334, 350, 350, 369, 369, 402, 402, 416, 416, 430, 430, 457, 457, 469, 469, 494, 494, 537, 537, 547, 547, 563, 563, 566, 566, 567, 567, 585, 585, 693, 693, 703, 703]}}, "density_of_states": {"bin_width_cm-1": 40, "percent_of_modes": [0, 2, 11, 7, 2, 6, 8, 8, 5, 9, 7, 6, 4, 9, 11, 0, 0, 7]}, "mean_frequency_cm-1": 366, "mean_frequency_by_element_cm-1": {"Ho": 136, "Cr": 332, "O": 455}, "debye_temperature_of_the_mean_frequency_K": 703, "widest_gap_cm-1": 83, "branch_groups": [{"branches": 56, "range_cm-1": [0, 591], "kinetic_energy_percent": {"O": 58, "Ho": 21, "Cr": 21}}, {"branches": 4, "range_cm-1": [674, 710], "kinetic_energy_percent": {"O": 93}}], "zero_point_energy_meV_per_atom": 68.1, "vibrational_free_energy_meV_per_atom": {"50 K": 68, "100 K": 67, "200 K": 59, "298 K": 43, "600 K": -39, "1000 K": -204}, "vibrational_entropy_J_per_K_mol_atoms": {"50 K": 1.1, "100 K": 4.2, "200 K": 11.5, "298 K": 18.3, "600 K": 33.2, "1000 K": 45.3}, "isochoric_heat_capacity_J_per_K_mol_atoms": {"50 K": 2.6, "100 K": 6.9, "200 K": 14.6, "298 K": 18.9, "600 K": 23.1, "1000 K": 24.2}, "isochoric_specific_heat_at_298_K_J_per_g_K": 0.356, "mean_on_site_force_constant_N_per_m": {"Ho": 235, "Cr": 382, "O": 215}, "rms_displacement_along_one_axis_at_298_K_Å": {"Ho": 0.062, "Cr": 0.052, "O": 0.07}, "rms_displacement_along_one_axis_at_0_K_Å": {"Ho": 0.03, "Cr": 0.034, "O": 0.052}, "rms_displacement_by_axis_at_298_K_Å": {"Ho": {"a": 0.057, "b": 0.064, "c": 0.063}, "Cr": {"a": 0.052, "b": 0.052, "c": 0.053}, "O": {"a": 0.068, "b": 0.072, "c": 0.07}}}, "ground_state": {"method": "r²SCAN+U", "program": "our DFT code", "energy_above_hull_meV_per_atom": 0, "magnetic_order_without_4f_moments": "antiferromagnetic"}, "notes_on_the_results": {"notes": ["The optical frequencies at Γ are without the shift of the longitudinal modes, which takes none above the highest.", "The zone's boundary is listed only where a wave doubles the cell. The softest mode there has 73% of its kinetic energy on Ho, 14% on O and 13% on Cr, and moves the atoms mostly along c. Ho moves furthest.", "The forces are those of its calculated antiferromagnetic order at 0 K.", "The remaining notes are on the crystal's structure and ground state.", "Learned potentials relaxed some other structures of this formula and put them higher, and DFT didn't calculate them, so one may still be lower."]}, "run_times": {"this_property": ["Our DFT code, r²SCAN+U single point, 81 runs (spin-polarised): from 18 s (20 atoms, 96 k-points) to 1.9 min (40 atoms, 48 k-points) on 16 vCPUs (AMD EPYC), summing to 74 min.", "Our DFT code, PBEsol+U single point (20 atoms, 54 k-points, spin-polarised): 24 s on 4 vCPUs (AMD EPYC).", "Our DFT code, PBEsol+U single point (20 atoms, 200 k-points, spin-polarised): 25 s on 16 vCPUs (AMD EPYC).", "Our DFT code, PBEsol+U relaxation (20 atoms, 54 k-points, spin-polarised, 6 steps): 41 s on 16 vCPUs (AMD EPYC).", "Our DFT code, PBEsol+U single point with band energies, 2 runs (20 atoms, 200 k-points, spin-polarised): 24 s (bands at 101 k-points) and 27 s (bands at 56 k-points) on 16 vCPUs (AMD EPYC).", "Our DFT code, PBEsol+U DFPT permittivity and Born charges with their ground state (20 atoms, 72 k-points, 288-point k-mesh for the field's response in a reduced basis, spin-polarised): 4.4 min on 16 vCPUs (AMD EPYC).", "phonopy, phonon spectrum and thermal properties from given force constants (20 atoms): 4 s on 4 vCPUs (AMD EPYC).", "phonopy, phonon density of states from given force constants (20 atoms): 2 s on 4 vCPUs (AMD EPYC).", "phonopy, phonon dispersion from given force constants (20 atoms): 2 s on 4 vCPUs (AMD EPYC).", "Together these used 22 vCPU-hours."]}}